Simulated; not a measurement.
{"formula": "NbFeSb", "space_group": "F-43m", "property": "the bulk modulus, at the volume where the RPA's energy is least", "method": {"name": "the RPA on the bulk modulus, starting from the crystal as relaxed in r²SCAN", "program": "VASP 6.6.1; our DFT code", "by_quantity": ["bulk modulus: RPA"], "in_general": "Exact exchange plus correlation in the random-phase approximation (RPA), on r²SCAN's orbitals (usually PBEsol's with Na), at five volumes, without vibrations. The ground state's method gives the curve's shape. Against measurements listed by Goldzak et al. (2022) and Levämäki et al. (2014), it missed on average by 2% for seven simple insulators, 4% for ten nonmagnetic transition metals and 7% for five soft metals. r²SCAN missed by 3, 8 and 6%. VASP gives the exchange and correlation energies, or our DFT code for a soft metal, and the other repeats them only in a separate check. Our own scripts choose the cells, combine and extrapolate the runs, and fit the curve.", "caveats": ["The error is judged from the energies' scatter and their changes with the settings, and from the error of the volume, on which a modulus depends steeply. It leaves out the RPA's own error."]}, "notes": ["VASP calculated the energy by the RPA, with exact exchange, on r²SCAN's orbitals, at 14.19, 15.68, 17.33, 19.15 and 21.17 Å³ per atom.", "The exact exchange has a correction for the frozen outer core of Sb, from separate runs with and without those shells in the valence.", "The error is judged from the energies' scatter and their changes with the settings, and from the error of the volume, on which a modulus depends steeply. It leaves out the RPA's own error. The calculations went as far as 125 k-points, with reduced cutoffs on the finest mesh."], "structure": {"cell": {"a": 5.925}, "sites": [["Nb", "4a", 0, 0, 0], ["Fe", "4c", 0.25, 0.25, 0.25], ["Sb", "4b", 0.5, 0.5, 0.5]], "relaxed_in": "r²SCAN", "starting_structure": "a calculated one from the Materials Project"}, "values": {"bulk_modulus_by_the_RPA_in_GPa": 167}, "notes_on_the_results": {"notes": ["Bulk modulus by the RPA: 167 ± 9 GPa, at zero pressure and without vibrations. That is at 17.48 Å³ per atom, where its energy is least.", "From the same cells r²SCAN gives 179 GPa, at its own 17.33 Å³ per atom.", "At those volumes the RPA's energy lies 469, 112, 0, 71 and 281 meV per atom above the lowest of them, and r²SCAN's figures are 455, 105, 0, 89 and 327.", "r²SCAN's curve is scaled and tilted to fit the RPA's energies, which scatter about it by 3.1 meV per atom. The symmetry is kept, so nothing here tests whether the crystal is stable."], "on_the_method": {"uncertainty_of_the_calculation": {"bulk modulus": "8 GPa"}}}, "run_times": {"this_calculation": ["Our DFT code, r²SCAN relaxation in a fixed cell, 5 runs (3 atoms, 9×9×9 k-mesh, 1 step): 3 to 5 s each on 4 vCPUs (AMD EPYC), summing to 20 s."]}}